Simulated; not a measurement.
{"formula": "TiH2", "space_group": "Fm-3m", "property": "relaxed structure and ground state", "method": {"name": "r²SCAN0", "program": "dft", "in_general": "The crystal is relaxed with density functional theory in a plane-wave PAW code, using r²SCAN0, a hybrid of r²SCAN with a quarter of exact exchange, with spin. DFT starts from a learned potential's guess (PET-MAD or PET-OMat) where that lies near the starting structure, and from the starting structure too where the guess goes far. A few collinear magnetic orders are tried wherever a moment survives, and the relaxation keeps the starting symmetry unless such an order lowers it. All this is at 0 K, for perfectly ordered crystals, without zero-point energy, spin–orbit coupling, a Hubbard U or long-range dispersion forces. Here r²SCAN relaxes each crystal first and searches its magnetic orders. r²SCAN0 then relaxes it again on a coarser k-mesh, and its energy is corrected to the usual mesh by the change that r²SCAN shows between the two. In HSE06, where we tested it, that leaves an error of about 2 meV per atom in an insulator, and up to 20 in a metal. Where both functionals give a crystal no moments and a gap of over 0.15 eV, and r²SCAN shows that the coarser mesh displaces its structure, that is corrected in the same way."}, "notes": ["r²SCAN0 began from r²SCAN's result, and ran on a coarser k-mesh. Its energy is corrected to the usual mesh by the change that r²SCAN shows between the two, which in a metal leaves it uncertain by 5 to 20 meV per atom."], "caution": "Some of these results are doubtful; see the notes after them.", "values": {"volume_Å3_per_atom": 6.96, "density_g_per_cm3": 3.97, "formation_energy_eV_per_atom": -0.525, "band_gap_eV": 0.0, "magnetic_order": "ferromagnetic", "net_spin_moment_μB_per_formula_unit": 0.31, "largest_atomic_spin_moment_μB": 0.2}, "structure": {"cell": {"a": 4.371}, "sites": [["Ti", "4a", 0, 0, 0], ["H", "8c", 0.25, 0.25, 0.25]], "relaxed_in": "r²SCAN0", "starting_structure": "a calculated one from the Materials Project", "before_relaxation": {"space_group": "Fm-3m", "cell": {"a": 4.409}, "sites": [["Ti", "4a", 0, 0, 0], ["H", "8c", 0.25, 0.25, 0.25]]}}, "measured": ["Measured at an unlisted temperature, in space group I4/mmm: a = 3.193 Å and c = 4.267 Å (Yakel, Acta Crystallographica 11, 46, 1958; COD 2310984). That crystal had deuterium in place of hydrogen. The relaxed volume is 4.0% smaller. The relaxed crystal is more symmetric than the measured one: its cell's shape differs by strains of up to 3.8%."], "notes_on_the_results": {"notes": ["Relaxed TiH₂: space group Fm-3m, 3 atoms in the primitive cell, 6.96 Å³ per atom, 3.97 g/cm³", "Neighbours: Ti has 8 H at 1.89 Å and 12 Ti at 3.09 Å [TiH₈ cube]. H has 4 Ti at 1.89 Å.", "Formation energy: −0.525 eV per atom, from ω-Ti (space group P6/mmm, ferrimagnetic in the lowest state that our search found in r²SCAN0, unlike the real metal; r²SCAN0 puts this form 99 meV per atom lower than hcp Ti) and H₂ molecules.", "Magnetism: ferromagnetic, with a net moment of 0.31 μB per formula unit (μ₀M = 0.175 T). The moments within atomic spheres, whose radii are about 0.4 of each atom's shortest bond and so grow with it, are Ti 0.20 μB. This order is the lowest that a search in r²SCAN found from four collinear starts. In r²SCAN itself, the state without moments lies 2.1 meV per Ti above parallel spins.", "A second start, from d or f orbitals that a U had ordered, didn't converge. So a lower state with a gap may have been missed, which can lie 0.1 eV per atom or more below this one.", "r²SCAN had relaxed the crystal to 7.13 Å³ per atom.", "Band gap (r²SCAN0): none, so it is a metal."], "on_the_method": {"caveats": ["A second start, from d or f orbitals that a U had ordered, didn't converge. So a lower state with a gap may have been missed, which can lie 0.1 eV per atom or more below this one."]}}, "run_times": {"this_calculation": ["The learned potential PET-MAD, first guess at the structure, which DFT may not use (3 atoms): 11 s on 4 vCPUs (AMD EPYC).", "r²SCAN single point, 11 runs: from 2 s (3 atoms, 432 k-points, spin-polarised) to 4 s (3 atoms, 21×21×21 k-mesh, spin-polarised) on 4 vCPUs (AMD EPYC), summing to 29 s.", "r²SCAN relaxation, 3 runs (3 atoms): from 4 s (12×12×12 k-mesh, spin-polarised, 5 steps) to 7 s (21×21×21 k-mesh, spin-polarised, 4 steps) on 4 vCPUs (AMD EPYC), summing to 15 s.", "r²SCAN0 single point, 3 runs (3 atoms, 10×10×10 k-mesh): from 11 s to 27 s (spin-polarised) on 16 vCPUs, summing to 55 s.", "PBEsol+U single point, 2 runs (3 atoms, 5×5×5 k-mesh, spin-polarised): 2 to 3 s each on 4 vCPUs (AMD EPYC).", "PBEsol+U search for the lowest filling of the orbitals (3 atoms, 5×5×5 k-mesh, spin-polarised, light settings): 1 s on 4 vCPUs (AMD EPYC).", "r²SCAN0 single point, with its SCF unconverged, 2 runs (3 atoms, 10×10×10 k-mesh, spin-polarised): 8 to 13 s each on 16 vCPUs.", "r²SCAN0 relaxation, 2 runs (3 atoms, 10×10×10 k-mesh, 4 steps): 28 s and 48 s (spin-polarised) on 16 vCPUs (AMD EPYC).", "Together these used 45 vCPU-minutes."]}}